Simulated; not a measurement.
{"formula": "WMn3Pt12", "space_group": "P4/mmm", "property": "electric field gradients and quadrupole couplings", "method": {"name": "r²SCAN", "program": "dft", "known_error": "These runs use the DFT code's usual PAW data, as the ground state did."}, "notes": ["The gradients are for atoms at rest. Vzz is the tensor's principal value of largest size. A coupling is the size of eQVzz/h, for the isotope's tabulated quadrupole moment Q (Stone, IAEA, INDC(NDS)-0833, 2021). A site's number counts its element's sites in the structure's order.", "Spin–orbit coupling is left out, which can move the gradients at and beside W and Pt. In our tests it moved some heavy elements' by next to nothing, and Bi's in Bi₂Se₃ by over half.", "The gradients are those of the magnetic state, whose order, uneven filling of the orbitals or slight distortion can give a site a gradient or an asymmetry that the structure's symmetry forbids. Where it makes a site's atoms differ, the largest is given. An NQR line leaves out the hyperfine field of that order, which would split it.", "The remaining notes are on the crystal's structure and ground state.", "r²SCAN can give a metal moments that are too large, or that the real one lacks, and can choose the wrong order."], "caution": "Some of these results are doubtful; see the notes after them.", "structure": {"cell": {"a": 3.923, "c": 15.67}, "sites": [["W", "1a", 0, 0, 0], ["Mn", "1b", 0, 0, 0.5], ["Mn", "2g", 0, 0, 0.2548], ["Pt", "1c", 0.5, 0.5, 0], ["Pt", "1d", 0.5, 0.5, 0.5], ["Pt", "2h", 0.5, 0.5, 0.2493], ["Pt", "4i", 0, 0.5, 0.1224], ["Pt", "4i", 0, 0.5, 0.3756]], "relaxed_in": "r²SCAN", "starting_structure": "a calculated one from the Alexandria database"}, "values": {"sites": {"W": {"Vzz_1e21_V_per_m2": 2.17, "asymmetry": 0.0}, "Mn1": {"Vzz_1e21_V_per_m2": -0.13, "asymmetry": 0.0, "isotope": "55Mn", "quadrupole_coupling_size_MHz": 1.06, "highest_NQR_line_MHz": 0.319}, "Mn2": {"Vzz_1e21_V_per_m2": 0.58, "asymmetry": 0.0, "isotope": "55Mn", "quadrupole_coupling_size_MHz": 4.6, "highest_NQR_line_MHz": 1.38}, "Pt1": {"Vzz_1e21_V_per_m2": -5.23, "asymmetry": 0.0, "Vzz_axis": "along c"}, "Pt2": {"Vzz_1e21_V_per_m2": -1.0, "asymmetry": 0.0, "Vzz_axis": "along c"}, "Pt3": {"Vzz_1e21_V_per_m2": -3.47, "asymmetry": 0.0, "Vzz_axis": "along c"}, "Pt4": {"Vzz_1e21_V_per_m2": -6.3, "asymmetry": 0.26, "Vzz_axis": "at right angles to c"}, "Pt5": {"Vzz_1e21_V_per_m2": -3.17, "asymmetry": 0.15, "Vzz_axis": "at right angles to c"}}}, "ground_state": {"method": "r²SCAN", "program": "dft", "energy_above_hull_meV_per_atom": 7, "magnetic_order": "ferromagnetic", "kind_of_order_is_decided_in_this_method": false}, "notes_on_the_results": {"notes": ["At Pt2, a coarser mesh of k-points changes the gradient by 8%.", "By Löwdin's projections in the DFT code, Pt1's d orbitals hold 8.90 electrons, and dxy + dx²−y² − (dxz + dyz)/2 − dz² is −0.09, with z along the axis of Vzz; Pt3's d orbitals hold 9.04 electrons, and dxy + dx²−y² − (dxz + dyz)/2 − dz² is +0.09, with z along the axis of Vzz; Pt4's d orbitals hold 8.95 electrons, and dxy + dx²−y² − (dxz + dyz)/2 − dz² is −0.01, with z along the axis of Vzz. These counts move charge from anions to cations, so they compare only between sites with like neighbours, and to about 0.03 electron. A positive imbalance makes Vzz more positive, but uneven p orbitals, which aren't counted, often outweigh it.", "The gradient at Pt1, Pt2, Pt3, Pt4 and Pt5 is what is left of large parts that cancel.", "At W, Mn1 and Mn2, a coarser mesh of k-points may change the gradient by up to a quarter, or by 0.04 × 10²¹ V/m² where it is small.", "We haven't compared a gradient at W, Pt1, Pt2, Pt3, Pt4 and Pt5 with measurement, so the known error doesn't cover it.", "The remaining notes are on the crystal's structure and ground state.", "The magnetic order is undecided, since the lowest states are too close to rank with confidence."]}, "run_times": {"this_property": ["r²SCAN single point with electric field gradients (16 atoms, 768 k-points, spin-polarised): 82 s on 16 vCPUs (Intel Xeon).", "r²SCAN single point with electric field gradients on a coarser k-mesh as a check (16 atoms, 392 k-points, spin-polarised): 4.3 min on 4 vCPUs (Intel Xeon).", "r²SCAN single point (16 atoms, 1,152 k-points, spin-polarised): 3.2 min on 16 vCPUs (Intel Xeon).", "Together these used 91 vCPU-minutes."]}}